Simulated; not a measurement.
{"material": "amorphous SiO₂/largely crystalline HfO₂ with an oxide layer of 75% La and 25% Ac", "family": "dipole layers between amorphous silica and largely crystalline hafnia", "design": {"dopant": "Ac", "codopant": "La", "share": 75}, "added_cations_1e14_per_cm2": {"Ac": 1.81, "La": 5.44}, "method": "Learned potentials made this structure. NEP89 quenched the two films, and PET-MAD relaxed them, and then, with every mass set to 25 u, melted the middle of the stack at 5000 K, held it at 3200 K for 4.5 ps, cooled it to 1400 K in 9 ps and then to 100 K, and relaxed it. r²SCAN at 500 eV (PAW, Γ point, dipole correction) then relaxed it for up to 12 steps, towards 0.12 eV/Å. Atoms tagged 0 stayed where the potentials put them, and those tagged 2 moved as one body. The undoped stacks' and crystalline oxides' values were calculated beforehand in the DFT code, with the same PAW files. A threshold shift is the vacuum step of a blank, which is the same stack with a layer of HfO₂, less this stack's.", "check_against_measurements": "This method missed its check: for six elements, differences between mean shifts were 0.32 V off, where 0.25 was allowed and predicting no change gives 0.44. That supports a large change's direction, and not its size. The other quantities are unchecked. No measured shift was compared for Ac.", "limits": "There is no silicon channel, gate metal or fixed charge, and the layer was put at the interface by hand. The potentials have no explicit long-range electrostatics. PET-MAD's energies favour large dipoles more than r²SCAN's do, so it probably exaggerates differences between layers. The slab's free faces can set its gap. The melt's height is fixed by an assumed volume for each oxide, which the added thickness mostly repeats.", "note": "This is one small glass. Its step scatters from glass to glass by 0.6 to 1.2 V, depending on the layer, so only the mean of many is a prediction. A state's shares are as the DFT code divides it among the atoms, and another division would give other shares.", "zero_of_the_shifts": "The blank only adds HfO₂ to HfO₂, which should shift nothing, yet its vacuum step lies 0.26 ± 0.05 V from that of the stack with no layer, for an unknown cause. So the zero of these shifts is unsure by about that much, and those from the blank were mostly more negative than the measured ones.", "threshold_shift_of_all_cells_V": {"mean": -0.598, "standard_error": 0.068, "cells": 128, "mean_from_the_stack_with_no_layer": -0.333}, "r2SCAN": {"vacuum_step_hafnia_less_silica_eV": -1.501, "slab_gap_eV": 4.329, "highest_filled_state_shares": {"O": 0.92, "Si": 0.02, "Hf": 0.01, "La": 0.04, "Ac": 0.01}, "lowest_empty_state_shares": {"O": 0.54, "Si": 0.01, "Hf": 0.25, "La": 0.11, "Ac": 0.09}, "threshold_shift_V": 0.617, "largest_force_left_eV_per_angstrom": 0.075, "dopants": {"Ac": {"effective_coordination_number": 5.81, "oxygen_bond_angstrom": 2.561, "share_of_its_oxygens_on_Si": 0.38, "share_of_its_oxygens_on_Hf": 0.69}, "La": {"effective_coordination_number": 5.81, "oxygen_bond_angstrom": 2.425, "share_of_its_oxygens_on_Si": 0.47, "share_of_its_oxygens_on_Hf": 0.6}}, "Si_O_Si_bridges": 41, "oxygens_on_one_Si": 14, "O_O_bonds": 0}, "structure_from_the_learned_potentials": {"cell_angstrom": [10.5, 10.5, 30.0], "elements": "O Si O O O O Si O O O Si O O Si O O Si Si Si O O Si O O O Si Si O Si O O O Si O O Si Si O O Si O Si O Si O O O O Si Si O O Si O O Si O O Si O O O O O O O Si O O O Si O O O Hf O O O O O Hf O O Hf O O Hf O O O Hf O O O Hf O O O Hf O Hf O O O O O O O O O O O Hf O O Hf Hf Hf O O Hf O O Hf Hf Hf Hf Hf Hf Hf O O O Hf Hf Hf O O O O O O Hf O O La Ac O Ac O O La La O O La O La O La O O O O", "tags": "01001000101100110111010010110011010010011000100000010010000101110110111111221222111211221221211221211122211212222211212222212122211111112111121211111111111111111111", "positions_angstrom": [[7.891, 5.193, 6.549], [9.293, 1.478, 10.816], [6.822, 0.282, 8.279], [1.609, 0.13, 8.23], [2.088, 1.175, 10.401], [0.536, 1.276, 6.108], [8.693, 3.921, 7.214], [8.406, 7.182, 8.251], [8.192, 6.404, 14.153], [0.491, 7.145, 8.143], [8.423, 5.046, 10.192], [7.902, 1.946, 10.077], [2.058, 3.404, 5.6], [9.74, 7.282, 9.189], [9.691, 6.087, 10.22], [7.114, 9.031, 10.172], [4.563, 2.6, 8.488], [10.174, 10.266, 14.965], [4.77, 6.42, 13.551], [6.881, 5.473, 9.95], [5.439, 8.671, 7.983], [8.476, 9.07, 11.017], [3.94, 5.146, 5.461], [1.858, 6.798, 5.87], [4.169, 5.144, 10.039], [4.308, 0.776, 6.159], [5.49, 5.923, 10.639], [0.654, 0.071, 13.731], [6.03, 9.64, 9.133], [7.02, 7.79, 6.076], [6.414, 1.036, 16.422], [3.614, 1.015, 12.32], [7.302, 1.797, 8.545], [9.766, 8.62, 10.098], [4.41, 7.724, 5.715], [0.564, 7.515, 6.547], [8.95, 6.379, 12.7], [9.622, 7.086, 5.919], [4.414, 2.258, 5.411], [3.771, 0.993, 10.728], [8.906, 0.029, 11.526], [1.221, 1.483, 9.032], [6.127, 2.892, 8.586], [3.434, 6.524, 6.197], [3.274, 6.94, 13.242], [3.928, 3.719, 7.533], [5.436, 10.142, 5.802], [4.317, 1.161, 7.751], [8.194, 6.815, 6.67], [3.628, 3.622, 5.944], [8.135, 2.38, 7.261], [2.578, 3.244, 15.012], [0.884, 2.815, 6.529], [3.536, 6.479, 7.807], [10.185, 1.345, 9.451], [1.424, 10.497, 6.608], [8.848, 4.271, 8.774], [2.868, 0.084, 5.871], [5.616, 8.594, 6.366], [10.097, 2.36, 11.865], [0.703, 9.109, 6.289], [5.602, 5.916, 12.242], [4.828, 5.296, 14.707], [4.785, 10.338, 10.068], [10.112, 3.799, 6.44], [4.141, 2.418, 10.027], [3.567, 6.586, 9.422], [1.507, 2.741, 8.045], [4.927, 7.358, 10.061], [9.463, 8.81, 14.901], [7.349, 1.138, 15.092], [2.284, 7.159, 10.179], [4.643, 0.924, 18.838], [6.909, 3.263, 20.255], [10.162, 0.575, 23.06], [8.414, 9.958, 22.773], [8.633, 3.868, 18.072], [6.662, 9.636, 24.585], [8.413, 7.235, 22.581], [8.409, 1.985, 22.574], [1.468, 4.464, 16.233], [2.998, 3.326, 20.381], [5.574, 7.673, 14.267], [4.911, 8.489, 24.162], [10.035, 8.364, 19.952], [10.19, 0.841, 21.017], [1.41, 8.491, 24.166], [1.41, 4.712, 22.776], [0.033, 5.89, 16.568], [4.911, 9.959, 22.77], [8.41, 3.236, 24.16], [6.615, 0.848, 20.865], [8.412, 4.71, 22.773], [1.379, 6.051, 19.035], [8.388, 7.385, 20.536], [3.162, 1.944, 24.529], [3.166, 7.195, 24.538], [10.11, 5.96, 20.93], [6.661, 5.824, 23.064], [3.162, 0.825, 20.949], [3.222, 4.902, 19.129], [8.333, 7.937, 12.212], [4.909, 4.711, 22.774], [6.658, 7.196, 24.533], [6.66, 1.944, 24.527], [3.212, 6.115, 20.836], [8.558, 0.856, 18.743], [4.907, 7.236, 22.578], [3.185, 8.657, 20.771], [4.909, 1.985, 22.573], [10.157, 1.942, 24.532], [1.41, 9.96, 22.773], [3.16, 0.575, 23.058], [1.408, 7.238, 22.583], [1.594, 0.932, 18.856], [6.754, 4.818, 18.986], [8.412, 8.488, 24.164], [10.134, 4.903, 19.084], [3.16, 9.637, 24.586], [1.407, 1.987, 22.576], [4.91, 3.236, 24.159], [10.163, 9.635, 24.589], [10.158, 7.193, 24.542], [1.428, 7.519, 20.42], [10.16, 5.826, 23.067], [1.377, 2.026, 20.502], [1.409, 3.238, 24.162], [6.663, 0.573, 23.058], [3.16, 5.826, 23.066], [8.43, 1.853, 20.464], [1.765, 8.63, 18.646], [8.469, 6.267, 18.84], [6.776, 8.525, 20.195], [7.438, 8.428, 14.56], [4.954, 7.546, 20.415], [4.942, 2.201, 20.345], [6.66, 4.384, 24.587], [6.678, 6.009, 20.87], [10.16, 3.21, 20.169], [0.494, 10.238, 16.377], [1.243, 3.708, 18.078], [10.16, 4.383, 24.589], [3.105, 10.037, 19.265], [3.159, 4.384, 24.589], [7.132, 2.707, 14.706], [10.274, 1.747, 17.447], [4.853, 3.251, 15.952], [4.994, 6.147, 18.942], [10.28, 8.136, 17.409], [7.109, 8.322, 16.501], [4.613, 8.728, 18.579], [1.627, 7.912, 12.156], [6.569, 10.153, 18.329], [7.043, 10.346, 14.147], [10.421, 3.302, 15.636], [1.588, 2.038, 13.04], [8.427, 5.02, 11.876], [5.025, 6.943, 16.662], [4.929, 3.63, 18.765], [8.453, 4.552, 15.666], [0.039, 6.489, 12.841], [3.27, 5.194, 17.051], [6.426, 5.037, 16.939], [8.997, 0.898, 15.371]]}, "structure_after_r2SCAN": {"cell_angstrom": [10.5, 10.5, 30.0], "elements": "O Si O O O O Si O O O Si O O Si O O Si Si Si O O Si O O O Si Si O Si O O O Si O O Si Si O O Si O Si O Si O O O O Si Si O O Si O O Si O O Si O O O O O O O Si O O O Si O O O Hf O O O O O Hf O O Hf O O Hf O O O Hf O O O Hf O O O Hf O Hf O O O O O O O O O O O Hf O O Hf Hf Hf O O Hf O O Hf Hf Hf Hf Hf Hf Hf O O O Hf Hf Hf O O O O O O Hf O O La Ac O Ac O O La La O O La O La O La O O O O", "tags": "01001000101100110111010010110011010010011000100000010010000101110110111111221222111211221221211221211122211212222211212222212122211111112111121211111111111111111111", "positions_angstrom": [[7.891, 5.193, 6.549], [9.264, 1.401, 10.836], [6.822, 0.282, 8.279], [1.609, 0.13, 8.23], [2.115, 1.177, 10.384], [0.536, 1.276, 6.108], [8.693, 3.921, 7.214], [8.406, 7.182, 8.251], [8.219, 5.997, 13.993], [0.491, 7.145, 8.143], [8.37, 5.023, 10.12], [7.905, 1.924, 10.072], [2.058, 3.404, 5.6], [9.74, 7.282, 9.189], [9.612, 6.1, 10.238], [7.085, 8.968, 10.174], [4.563, 2.6, 8.488], [10.401, 9.64, 14.688], [4.829, 6.062, 13.48], [6.865, 5.512, 9.827], [5.439, 8.671, 7.983], [8.45, 8.975, 11.025], [3.94, 5.146, 5.461], [1.858, 6.798, 5.87], [4.155, 5.072, 9.956], [4.308, 0.776, 6.159], [5.468, 5.864, 10.546], [0.815, -0.615, 13.388], [6.03, 9.64, 9.133], [7.02, 7.79, 6.076], [6.808, 0.49, 16.217], [3.683, 0.898, 12.29], [7.302, 1.797, 8.545], [9.755, 8.613, 10.088], [4.41, 7.724, 5.715], [0.564, 7.515, 6.547], [8.989, 6.114, 12.551], [9.622, 7.086, 5.919], [4.414, 2.258, 5.411], [3.79, 0.96, 10.706], [8.838, -0.05, 11.518], [1.221, 1.483, 9.032], [6.127, 2.892, 8.586], [3.434, 6.524, 6.197], [3.302, 6.52, 13.271], [3.928, 3.719, 7.533], [5.436, 10.142, 5.802], [4.317, 1.161, 7.751], [8.194, 6.815, 6.67], [3.628, 3.622, 5.944], [8.135, 2.38, 7.261], [2.886, 2.719, 14.763], [0.884, 2.815, 6.529], [3.536, 6.479, 7.807], [10.196, 1.327, 9.484], [1.424, 10.497, 6.608], [8.848, 4.271, 8.774], [2.868, 0.084, 5.871], [5.616, 8.594, 6.366], [10.062, 2.209, 11.945], [0.703, 9.109, 6.289], [5.658, 5.73, 12.127], [5.008, 4.847, 14.522], [4.788, 10.312, 10.036], [10.112, 3.799, 6.44], [4.175, 2.391, 10.032], [3.519, 6.526, 9.418], [1.507, 2.741, 8.045], [4.849, 7.314, 10.083], [9.608, 8.237, 14.723], [7.656, 0.609, 14.834], [2.213, 7.033, 10.162], [4.928, 0.178, 18.559], [7.286, 2.439, 19.888], [10.502, -0.245, 22.772], [8.754, 9.139, 22.485], [8.979, 3.137, 17.698], [7.002, 8.817, 24.296], [8.753, 6.415, 22.293], [8.75, 1.165, 22.285], [1.791, 3.88, 15.995], [3.326, 2.53, 20.098], [5.621, 7.305, 14.242], [5.251, 7.669, 23.874], [10.371, 7.567, 19.75], [10.542, 0.038, 20.739], [1.75, 7.671, 23.877], [1.75, 3.892, 22.487], [0.298, 5.234, 16.369], [5.251, 9.14, 22.482], [8.751, 2.416, 23.871], [6.949, 0.055, 20.569], [8.752, 3.89, 22.485], [1.723, 5.262, 18.802], [8.703, 6.578, 20.264], [3.502, 1.124, 24.241], [3.506, 6.375, 24.25], [10.397, 5.115, 20.642], [7.001, 5.004, 22.776], [3.473, 0.026, 20.672], [3.575, 4.136, 18.888], [8.365, 7.716, 12.141], [5.249, 3.892, 22.486], [6.998, 6.376, 24.244], [7.0, 1.124, 24.239], [3.56, 5.33, 20.584], [8.944, 0.031, 18.458], [5.247, 6.416, 22.29], [3.5, 7.881, 20.51], [5.249, 1.165, 22.285], [10.498, 1.123, 24.244], [1.751, 9.14, 22.484], [3.501, -0.245, 22.77], [1.748, 6.418, 22.295], [1.918, 0.188, 18.554], [7.101, 4.041, 18.674], [8.753, 7.668, 23.876], [10.456, 4.162, 18.77], [3.5, 8.817, 24.297], [1.748, 1.168, 22.287], [5.25, 2.416, 23.871], [10.503, 8.815, 24.3], [10.498, 6.373, 24.253], [1.761, 6.749, 20.14], [10.501, 5.006, 22.779], [1.699, 1.238, 20.211], [1.749, 2.418, 23.873], [7.003, -0.247, 22.769], [3.5, 5.006, 22.778], [8.783, 1.026, 20.174], [2.069, 7.864, 18.372], [8.795, 5.521, 18.541], [7.103, 7.733, 19.926], [7.541, 7.954, 14.42], [5.282, 6.793, 20.158], [5.275, 1.428, 20.047], [7.0, 3.564, 24.299], [7.048, 5.184, 20.594], [10.476, 2.376, 19.771], [0.795, 9.615, 16.047], [1.542, 2.986, 17.754], [10.5, 3.564, 24.301], [3.407, 9.272, 18.993], [3.499, 3.564, 24.301], [7.436, 2.164, 14.422], [10.576, 1.115, 17.152], [5.171, 2.638, 15.625], [5.34, 5.38, 18.721], [10.487, 7.52, 17.179], [7.365, 7.766, 16.379], [4.925, 7.978, 18.342], [1.664, 7.638, 12.237], [6.876, 9.458, 18.068], [7.245, 9.856, 13.893], [10.789, 2.708, 15.239], [1.574, 1.677, 13.035], [8.408, 4.776, 11.74], [5.318, 6.278, 16.504], [5.27, 2.884, 18.504], [8.791, 3.977, 15.316], [0.061, 6.155, 12.774], [3.589, 4.508, 16.848], [6.77, 4.355, 16.655], [9.309, 0.358, 15.04]]}, "run_times": ["melt and quench of 2 cells with the learned potential PET-MAD, 64 runs (164 atoms): 1,995 to 6,386 s each on 4 vCPUs (AMD EPYC, Intel Xeon).", "r²SCAN relaxation, 128 runs (164 atoms): 280 to 3,078 s each on 16 vCPUs (AMD EPYC, Intel Xeon).", "HSE06 single point, 4 runs (164 atoms): 790 to 1,304 s each on 16 vCPUs (AMD EPYC, Intel Xeon)."]}